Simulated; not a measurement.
{"formula": "Al2SbAs", "space_group": "P-4m2", "property": "spin–orbit splittings at the band edges", "method": {"name": "r²SCAN with spin–orbit coupling", "program": "dft", "known_error": "In our tests on 11 semiconductors with no atom heavier than tellurium, r²SCAN's split-off energies were typically 5% under the measured ones (in Carrier and Wei, arXiv:cond-mat/0403409), while its gaps are usually too narrow, and its spin splittings have had only one test against measurement (Sakano et al., arXiv:1205.3005)."}, "notes": ["The bands, and so the gap, were made self-consistent with spin–orbit coupling, with no atom moved.", "The remaining notes are on the crystal's structure and ground state.", "Without spin–orbit coupling, a narrow gap in r²SCAN+rVV10 of a compound of Sb, Te, Hg or Tl can be too wide as well as too narrow.", "With spin–orbit coupling a gap in r²SCAN+rVV10 is usually too narrow, so it needn't be nearer the real one than the gap without."], "values": {"r²SCAN_gap_without_the_coupling_eV": 1.08, "r²SCAN_gap_with_the_coupling_eV": 0.91, "valence_top_at": "Γ", "conduction_bottom_at": "Γ", "valence_split_off_energy_eV": 0.51, "valence_spin_splitting_meV": 0, "valence_spin_splitting_coefficient_α_eV_Å": "under 0.05", "conduction_spin_splitting_meV": 0, "conduction_spin_splitting_coefficient_α_eV_Å": "under 0.05"}, "structure": {"cell": {"a": 4.178, "c": 5.918}, "sites": [["Al", "2g", 0, 0.5, 0.2691], ["Sb", "1a", 0, 0, 0], ["As", "1c", 0.5, 0.5, 0.5]], "relaxed_in": "r²SCAN+rVV10", "starting_structure": "a calculated one from the Open Quantum Materials Database"}, "ground_state": {"method": "r²SCAN+rVV10", "program": "dft", "energy_above_hull_meV_per_atom": 37, "magnetic_order": "none"}, "notes_on_the_results": {"notes": ["Without the coupling, the valence edge at Γ has three levels within 155 meV. With it, the second pair of levels there lies 119 meV lower than the first, and the third 585 meV lower. That fits one threefold level which the crystal field has split, with a split-off energy of 509 meV, though the levels' orbitals weren't examined.", "Without the coupling, the conduction edge isn't a threefold level that lies clear of the other bands, so it gets no split-off energy.", "Spins at the valence edge: the band's two branches lie within 1 meV of each other. Near Γ they have no splitting that is linear in k, or one with a coefficient under 0.05 eV Å.", "Spins at the conduction edge: the band's two branches lie within 1 meV of each other. Near Γ they have no splitting that is linear in k, or one with a coefficient under 0.05 eV Å."]}, "run_times": {"this_property": ["r²SCAN single point, 2 runs (4 atoms): 3 s (96 k-points) and 7 s (392 k-points) on 4 vCPUs (Intel Xeon).", "r²SCAN single point with band energies, 2 runs (4 atoms, 96 k-points): 4 s (bands at 14 k-points) and 6 s (bands at 78 k-points) on 4 vCPUs (Intel Xeon).", "r²SCAN+SOC single point with band energies (4 atoms, 96 k-points, with a search for the band edges): 37 s on 16 vCPUs (Intel Xeon).", "Together these used 11 vCPU-minutes."]}}